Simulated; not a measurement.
{"formula": "K2NaInAs2", "space_group": "Ibam", "property": "relaxed structure and formation energy", "method": {"name": "r²SCAN+rVV10", "program": "dft", "known_error": "On compounds with a large volume per atom in our tests, it missed measured formation enthalpies by 0.06 eV per atom and volumes by 1.7% on average. Its competing phases and elements may have used any of our builds. Put on one zero, their energies agreed within 0.13 meV per atom in nine of ten, but about one magnetic run in fifty ended in another state."}, "notes": ["A learned potential took the relaxation's first steps, and DFT finished it. No distortion of lower symmetry was looked for, except any that an order of spins or orbitals brings, so the crystal may be unstable against one.", "The hull is built from a list of measured and predicted phases of these elements, in the same method. Most of those were relaxed by a learned potential and then loosely by DFT, which in a few left the potential's cell as it was.", "The formation energy is relative to bcc K, bcc Na, fcc In and grey As.", "A real form can lie above another if it is made at high pressure or temperature. DFT can also misrank two forms, as r²SCAN puts rutile above anatase, and hcp Co above bcc.", "The gap in r²SCAN+rVV10 is typically 20 to 30% too narrow, by our tests."], "values": {"formation_energy_eV_per_atom": -0.653, "energy_above_hull_meV_per_atom": 9, "cohesive_energy_eV_per_atom": 2.61, "band_gap_eV": 1.18, "gap_is_direct": true, "least_direct_gap_eV": 1.18, "density_g_per_cm3": 3.53, "volume_Å3_per_atom": 28.7, "magnetic_order": "none", "dimensions_of_bonding": 3, "is_polar": false, "nearest_neighbours_Å": {"In–As": 2.72, "Na–As": 2.97, "K–As": 3.4}, "neighbours": {"K": "5 As at 3.40 to 3.66 Å, 2 Na at 3.54 Å and 2 In at 3.61 Å [1 more As at 4.22 Å]", "Na": "4 As at 2.97 Å, 2 In at 3.36 Å and 2 Na at 3.37 Å [NaAs₄ tetrahedron, angles 101 to 117°]", "In": "4 As at 2.72 Å, 2 Na at 3.36 Å and 2 In at 3.37 Å [InAs₄ tetrahedron, angles 104 to 115°]", "As": "2 In at 2.72 Å, 2 Na at 2.97 Å and 5 K at 3.40 to 3.66 Å"}, "lowest_mixture_of_other_formulas": [{"formula": "K3InAs2", "space_group": "Ibam", "share_of_atoms": 0.667, "formation_energy_eV_per_atom": -0.604, "structure_is_by_analogy": true}, {"formula": "Na3InAs2", "space_group": "P2_1/c", "share_of_atoms": 0.333, "formation_energy_eV_per_atom": -0.589, "structure_is_from": "the Materials Project"}], "energy_above_that_mixture_meV_per_atom": -55}, "measured": ["Measured at an unlisted temperature: a = 6.771 Å, b = 15.288 Å and c = 6.783 Å (Somer et al., Zeitschrift für Kristallographie 195, 97, 1991; COD 8104488). The relaxed volume is 1.9% smaller. In the measured cell, the relaxed fractional coordinates put every atom within 0.03 Å of its measured place.", "Measured on NaK2InAs2 (orthorhombic): density 3.461 g/cm³ (calculated from X-ray cell).", "Measured: volume 29.26 Å³/atom (diffraction)."], "structure": {"cell": {"a": 6.72, "b": 15.215, "c": 6.738}, "sites": [["K", "8j", 0.2385, 0.175, 0], ["Na", "4a", 0, 0, 0.25], ["In", "4b", 0.5, 0, 0.25], ["As", "8j", 0.2192, 0.398, 0]], "relaxed_in": "r²SCAN+rVV10", "before_relaxation": {"source": "a measured one from the Crystallography Open Database", "space_group": "Ibam", "cell": {"a": 6.771, "b": 15.288, "c": 6.783}, "sites": [["K", "8j", 0.239, 0.1761, 0], ["Na", "4a", 0, 0, 0.25], ["In", "4b", 0.5, 0, 0.25], ["As", "8j", 0.2161, 0.399, 0]]}}, "notes_on_the_results": {"notes": ["Through its 4 As, Na shares edges with 2 Na and 2 In, and corners with 4 In. Through its 4 As, In shares edges with 2 Na and 2 In, and corners with 4 Na. That count leaves out K.", "The crystal lies 9 meV per atom above another structure of this formula, one built by analogy with a form of K₂LiInAs₂, in space group Cmce. That structure has a formation energy of −0.662 eV per atom and 28.2 Å³ per atom, and is listed with 24 atoms in its primitive cell. On its own mesh of k-points, that structure's gap is 1.0 eV in r²SCAN+rVV10.", "The relaxed crystal is itself among the listed phases, one from the Materials Project, and the Materials Project or the COD lists a sample in its space group.", "No moments survive from a start with parallel spins.", "The band gap is direct, at Γ."]}, "run_times": {"relaxation_and_ground_state": ["r²SCAN+rVV10 single point, 2 runs (12 atoms): 10 s (120 k-points) and 13 s (32 k-points, spin-polarised) on 4 vCPUs (AMD EPYC).", "r²SCAN+rVV10 relaxation (12 atoms, 32 k-points, 5 steps): 9 s on 16 vCPUs (Intel Xeon).", "r²SCAN+rVV10 single point with band energies, 2 runs (12 atoms, 32 k-points): 14 s (bands at 15 k-points) and 19 s (bands at 61 k-points) on 4 vCPUs (Intel Xeon 6975P-C).", "Together these used 6.1 vCPU-minutes."]}}